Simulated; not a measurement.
{"formula": "BaMg5Bi4", "space_group": "P-3m1", "property": "point defect", "of": {"defect": "C on Bi's site", "site": ["Bi", "2d", "1/3", "2/3", 0.3962]}, "method": {"name": "r²SCAN+rVV10 supercell at one k-point, searched from several starting structures in PBEsol, corrected for its size, and set against HSE06's band edges", "program": "VASP 6.6.1, with our DFT code for the band edges and the permittivity, and pydefect 0.10.1 for the correction", "known_error": "Twenty-four acceptors' levels were 0.26 eV from measured ones on average, and mostly too deep; formation energies were 0.5 eV off for Schottky and Frenkel pairs, nearly all in halides, and a like calculation of neutral oxygen vacancies was 0.8 eV off."}, "notes": ["Charges from +1 to −1 were calculated, in a supercell of 60 atoms whose images lie 9.5 Å apart. There, at one mean-value k-point, away from Γ, VASP relaxed twelve defect structures with PBEsol, and then, with r²SCAN+rVV10, the best at each charge that the defect held. A relaxation stops, often at its first step in the second functional, once it is predicted to gain under 4 meV more in the first or 8 meV in the second, and that gain is counted. One that runs out of steps may have up to 50 meV left. The size correction (after Kumagai and Oba) uses a static permittivity of 23 to 24 by axis. Of two sites it is on the one that is lowest at a charge of −1, by 0.51 eV in PBEsol. Its other charges were started only there, and on another site its levels may differ.", "Only the nearest neighbours are listed, so longer bonds may be left out.", "The remaining notes are on the crystal's structure and ground state.", "Without spin–orbit coupling, the gap in r²SCAN+rVV10 of a compound of Pb, Bi or Po can be far wider than the real one, as it is in PbTe and Bi₂Te₃.", "With spin–orbit coupling a gap in r²SCAN+rVV10 is usually too narrow, so it needn't be nearer the real one than the gap without."], "caution": "Some of these results are doubtful; see the notes after them.", "values": {"host_band_gap_eV": 0.59, "stable_charges": [0, -1], "transition_levels": [{"charges": "0/-1", "above_valence_band_eV": 0.01, "below_conduction_band_eV": 0.58, "kind": "shallow acceptor"}], "formation_energy_with_fermi_level_at_valence_band_top_eV": {"0": 2.32, "-1": 2.33}, "formation_energy_with_fermi_level_in_mid_gap_eV": 2.04, "growth_for_these_energies": {"favours_the_defect": "most", "chemical_potentials_from_elements_at_0_K_eV": {"C": 0.0, "Bi": -0.78}, "in_equilibrium_with": ["the phases into which the crystal would decompose, in its place", "elemental C", "elemental Mg", "solid Mg₃Bi₂ from the Materials Project"]}}, "structure": {"cell": {"a": 4.756, "c": 15.643}, "sites": [["Ba", "1a", 0, 0, 0], ["Mg", "1b", 0, 0, 0.5], ["Mg", "2d", "1/3", "2/3", 0.2048], ["Mg", "2d", "1/3", "2/3", 0.67], ["Bi", "2d", "1/3", "2/3", 0.3962], ["Bi", "2d", "1/3", "2/3", 0.8581]], "relaxed_in": "r²SCAN+rVV10", "starting_structure": "a calculated one, made by putting other elements into a structure from the Materials Project or the Crystallography Open Database and relaxing it with the learned potential PET-OMat"}, "ground_state": {"method": "r²SCAN+rVV10", "program": "our DFT code", "energy_above_hull_meV_per_atom": 7, "magnetic_order": "none"}, "notes_on_the_results": {"notes": ["Aligned by the mean electrostatic potential, HSE06's valence-band top lies 0.15 eV below r²SCAN+rVV10's, and its conduction-band bottom 0.02 eV below r²SCAN+rVV10's, whose gap is 0.46 eV with the supercell's settings. Spin–orbit coupling is left out, and may narrow that gap by up to about 1 eV. Unless it is said below, a deep level stays put while those edges move, so its depth changes by that edge's shift.", "The level (0/−1) is shallow: no deeper state of its hole was found by a search that began in PBEsol, and a hydrogen-like model with a calculated band mass of 0.3 free-electron masses binds it by under 0.01 eV.", "At a charge of −1, it has 6 Mg at 2.30 to 2.36 Å, where Bi had 7 Mg at 2.93 to 3.19 Å (of which 1 Mg is now 4.10 Å away), and lies 0.6 Å off the site, and 2 Mg atoms have moved 1.1 Å towards the defect's site.", "These energies put the crystal 7 meV per atom above its competing phases of other formulas, which is within the functional's error, so it is taken as level with them, which narrows the chemical potentials' range or fixes them.", "With the Fermi level at the valence-band top, the formation energy is 3.94 eV at a charge of +1. By these runs that charge is never stable, and in a larger cell the defect may not keep it."]}, "run_times": {"this_property": ["Our DFT code, r²SCAN single point, 2 runs (10 atoms): 6 s (36 k-points) and 8 s (144 k-points) on 4 vCPUs (AMD EPYC).", "Our DFT code, r²SCAN single point with band energies (10 atoms, 98 k-points, bands at 76 k-points): 11 s on 16 vCPUs (AMD EPYC).", "Our DFT code, r²SCAN single point with band energies, 3 runs (10 atoms, 98 k-points): from 8 s (bands at 5 k-points) to 12 s (bands at 26 k-points) on 4 vCPUs (AMD EPYC), summing to 31 s.", "Our DFT code, HSE06 single point with band energies (10 atoms, 72 k-points, bands at 1 k-point): 69 s on 16 vCPUs (AMD EPYC).", "Our DFT code, r²SCAN single point with band energies (10 atoms, 72 k-points, bands at 4 k-points): 5 s on 4 vCPUs (AMD EPYC).", "Our DFT code, r²SCAN DFPT Γ-point phonons, permittivity and Born charges with their ground state (10 atoms, 144 k-points, 1,125-point k-mesh for the density and further k-points of its own for the field's response): 2.6 min on 16 vCPUs (AMD EPYC).", "pydefect, finite-size charge corrections, 11 runs: 2 to 3 s each on 4 vCPUs, summing to 23 s.", "Its runs, timed or not, include those on the perfect crystal, and any on an element, but not those behind its hull of competing phases."]}}